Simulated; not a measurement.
{"formula": "OsB2", "space_group": "P6_3/mmc", "property": "electron–phonon coupling and superconductivity", "method": {"name": "Harmonic phonons and their coupling to the electrons by linear response in PBEsol, with spin–orbit coupling, and then the isotropic Eliashberg equations, with an assumed μ* of 0.13, the conventional value (arXiv:cond-mat/9604124), which we take at the phonons' root mean square energy", "program": "dft", "known_error": "In our tests on 11 heavy superconductors it gave 0.4 to 3.4 times the measured transition temperatures, and typically 0.8 times."}, "notes": ["The mesh of phonons stands for a supercell 12 Å wide. The electrons' smearing of 0.4 eV, with which the phonons were calculated, can hide a weak charge-density wave. For the sums over the Fermi surface, the phonons and their coupling were interpolated onto a much denser mesh.", "Our own script gets the gap at 0 K, which is Δ and not 2Δ, from the isotropic transition by Mitrović's fit, the coherence length from that gap, and the penetration depth from λ and the plasma energy, as means over directions for a crystal without defects.", "It's in PBEsol since we don't run r²SCAN's linear response with spin–orbit coupling."], "caution": "Some of these results are doubtful; see the notes after them.", "values": {"electron_phonon_coupling_lambda": 0.52, "lambda_by_the_element_that_moves": {"Os": 0.43, "B": 0.1}, "three_lowest_branches_share_of_lambda_percent": 63, "most_strongly_coupled_share_of_the_zone_that_gives_half_of_lambda_percent": 33, "superconducting_temperature_K": 2.0, "superconducting_temperature_at_other_mu_star_K": {"0.10": 3.3, "0.16": 1.2}, "superconducting_temperature_anisotropic_K": 3.2, "superconducting_temperature_by_mcmillans_formula_K": 2.4, "superconducting_temperature_by_allen_and_dynes_formula_K": 2.4, "superconducting_gap_meV": 0.31, "gap_spread_percent": 91, "london_penetration_depth_nm": 70, "coherence_length_nm": 170, "sommerfeld_coefficient_with_phonon_enhancement_mJ_per_K2_per_mol_of_formula_units": 3.0, "states_of_both_spins_at_fermi_level_per_eV_per_atom": 0.28, "plasma_energy_eV": 3.5, "root_mean_square_fermi_speed_1e6_m_per_s": 0.38, "coupling_weighted_logarithmic_mean_phonon_energy_meV": 22, "coupling_weighted_root_mean_square_phonon_energy_meV": 37, "lambda_times_mean_square_phonon_energy_meV2": 710, "phonon_energy_below_which_half_of_lambda_lies_meV": 17, "highest_phonon_energy_meV": 94}, "measured": ["Measured on OsB2 (Pmmn): Sommerfeld coefficient 0.65 mJ/(K² mol of atoms) (below 10 K, by heat capacity, on a single crystal).", "Measured on OsB2 (orthorhombic, Pmmn): electron–phonon coupling constant 0.41 (ceramic, by McMillan's formula, heat capacity and Tc).", "Measured on OsB2 (Pmmn): electron–phonon coupling constant 0.5 (by McMillan's formula, inverted McMillan formula).", "Measured on OsB2 (Pmmn): superconducting temperature 2.1 K (by heat capacity, on a single crystal)."], "structure": {"cell": {"a": 2.931, "c": 7.29}, "sites": [["Os", "2c", "1/3", "2/3", 0.25], ["B", "4f", "1/3", "2/3", 0.5531]], "relaxed_in": "r²SCAN", "starting_structure": "a calculated one from the Materials Cloud three-dimensional crystals database, as copied in the data set Massive Atomic Diversity"}, "ground_state": {"method": "r²SCAN", "program": "dft", "energy_above_hull_meV_per_atom": 13, "magnetic_order": "none"}, "notes_on_the_results": {"notes": ["The values aren't for the structure given, but for the one to which it relaxes again in PBEsol without spin–orbit coupling, where its volume is 1.0% smaller.", "The density of states is averaged over much less than 0.1 eV, and a mean over that range differs from it.", "The anisotropic transition temperature is from equations that let the gap vary over the Fermi surface, and follow the density of states away from the Fermi level. At a quarter of that temperature, the middle 90% of the states at the Fermi level have gaps of 0.20 to 0.59 meV, a spread of 91% of their mean.", "With an eighth of the points on the mesh for the Fermi surface, λ comes out within 1%, and the transition within 0.1 K. The density of states on the mesh for the Fermi surface is 4% below the converged one, so λ is probably about as much too low. The figure that is given for the states at the Fermi level is the converged one, and not the mesh's. The phonons' own mesh wasn't refined.", "The remaining notes are on the crystal's structure and ground state.", "The crystal lies 13 meV per atom above another structure of this formula, a measured one (COD 1510804) in space group Pmmn."]}, "run_times": {"this_property": ["PBEsol single point, 2 runs (6 atoms): 2 s (256 k-points) and 3 s (2,023 k-points) on 4 vCPUs (AMD EPYC).", "PBEsol relaxation (6 atoms, 845 k-points, 5 steps): 4 s on 4 vCPUs (AMD EPYC).", "PBEsol+SOC DFPT electron–phonon coupling with its ground state, Boltzmann resistivity and Eliashberg equations (6 atoms, 864 k-points, 32-point q-mesh, 10,976-point fine k- and q-mesh): 13 min on 60 vCPUs (Intel Xeon).", "Together these used 13 vCPU-hours."]}}